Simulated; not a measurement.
{"formula": "KSiSe3", "space_group": "P-1", "property": "orbital make-up of the electronic states", "method": {"name": "r²SCAN+rVV10, with Löwdin's projections of the states", "program": "our DFT code", "known_error": "In our tests on 61 crystals, our DFT code and VASP agreed within 0.05 eV on a centre and 1 point on a share nine times in ten, but another choice of orbitals often changes a share by 10 to 60% of itself, and typically moves a centre by 0.1 eV, or by 0.3 for an early metal's d and 0.7 for a metal's p."}, "notes": ["Our DFT code projects the states on free atoms' orbitals, made orthogonal by Löwdin's method, and our own script averages over energy, so counts and shares are approximate.", "A shell's centre is the mean energy of the middle 80% of its filled states, over all its element's atoms, and its marks are the means around their 10% and 90% points. Its count includes its share of the bonds, so a formally empty shell has one too.", "Energies are from the valence-band top, and states are counted down to −17 eV. A shell may have gaps between its marks, so its centre is a mean and needn't be a level. Weight in a distant band can pull a mark far out, and the centre too.", "The shares of the highest filled and the lowest empty state are means over any states that are degenerate with them. Those within 0.3 eV can differ, since a flatter band nearby can outweigh that state.", "The rest of the states lies in shells that aren't named, such as most elements' outer s, or in no orbital, as between the atoms. Most metals' empty p shells aren't projected on, so their neighbours' counts and shares take in part of that weight.", "These states are calculated without spin–orbit coupling, which would split Se 4p.", "The remaining notes are on the crystal's structure and ground state.", "The gap in r²SCAN+rVV10 is typically 20 to 30% too narrow, by our tests."], "structure": {"cell": {"a": 6.721, "b": 7.188, "c": 7.106, "alpha": 104.71, "beta": 101.94, "gamma": 114.8}, "sites": [["K", "2i", 0.2232, 0.3396, 0.1893], ["Si", "2i", 0.1461, 0.8871, 0.4382], ["Se", "2i", 0.1995, 0.6647, 0.6042], ["Se", "2i", 0.2515, 0.224, 0.6883], ["Se", "2i", 0.2915, 0.8952, 0.1882]], "relaxed_in": "r²SCAN+rVV10", "starting_structure": "a calculated one from the Alexandria database"}, "values": {"filled_shells": {"K 3p": {"electrons_per_atom": 6.0, "centre_eV": -13.39, "lower_mark_eV": -13.5, "upper_mark_eV": -13.2}, "Si 3p": {"electrons_per_atom": 2.3, "centre_eV": null, "lower_mark_eV": null, "upper_mark_eV": -2.3}, "Se 4p": {"electrons_per_atom": 4.5, "centre_eV": -2.29, "lower_mark_eV": -5.6, "upper_mark_eV": -0.4}}, "shares_within_0.3_eV_of_the_valence_band_top_percent": {"Se 4p": 96, "Si 3p": 1, "the rest": 3}, "shares_within_0.3_eV_of_the_conduction_band_bottom_percent": {"Se 4p": 64, "Si 3p": 18, "the rest": 18}, "shares_of_the_highest_filled_state_percent": {"Se 4p": 96, "Si 3p": 1, "the rest": 3}, "shares_of_the_lowest_empty_state_percent": {"Se 4p": 59, "Si 3p": 18, "the rest": 23}}, "ground_state": {"method": "r²SCAN+rVV10", "program": "our DFT code", "energy_above_hull_meV_per_atom": 31, "magnetic_order": "none"}, "notes_on_the_results": {"notes": ["Part of Si 3p lies far down, among the s bands, which pull its lower mark down to −13.2 eV, and can pull its centre too, which comes out at −5.87 eV, so neither is given as a value.", "The highest energy at which K 3p holds most of the states is −13.18 eV, and the next band begins 0.05 eV above that."]}, "run_times": {"this_property": ["Our DFT code, r²SCAN+rVV10 single point with density of states (10 atoms, 80 k-points, 810-point k-mesh for the density of states): 59 s on 16 vCPUs (Intel Xeon)."]}}